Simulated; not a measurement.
{"material": "amorphous SiO₂/largely crystalline HfO₂ with an oxide layer of 75% Nb and 25% Lu", "family": "dipole layers between amorphous silica and largely crystalline hafnia", "design": {"dopant": "Lu", "codopant": "Nb", "share": 75}, "added_cations_1e14_per_cm2": {"Lu": 1.81, "Nb": 5.44}, "method": "Learned potentials made this structure. NEP89 quenched the two films, and PET-MAD relaxed them, and then, with every mass set to 25 u, melted the middle of the stack at 5000 K, held it at 3200 K for 4.5 ps, cooled it to 1400 K in 9 ps and then to 100 K, and relaxed it. r²SCAN at 500 eV (PAW, Γ point, dipole correction) then relaxed it for up to 12 steps, towards 0.12 eV/Å. Atoms tagged 0 stayed where the potentials put them, and those tagged 2 moved as one body. The undoped stacks' and crystalline oxides' values were calculated beforehand in the DFT code, with the same PAW files. A threshold shift is the vacuum step of a blank, which is the same stack with a layer of HfO₂, less this stack's.", "check_against_measurements": "This method missed its check: for six elements, differences between mean shifts were 0.32 V off, where 0.25 was allowed and predicting no change gives 0.44. That supports a large change's direction, and not its size. The other quantities are unchecked. No measured shift was compared for Lu. No measured shift was compared for Nb.", "limits": "There is no silicon channel, gate metal or fixed charge, and the layer was put at the interface by hand. The potentials have no explicit long-range electrostatics. PET-MAD's energies favour large dipoles more than r²SCAN's do, so it probably exaggerates differences between layers. The slab's free faces can set its gap. The melt's height is fixed by an assumed volume for each oxide, which the added thickness mostly repeats.", "note": "This is one small glass. Its step scatters from glass to glass by 0.6 to 1.2 V, depending on the layer, so only the mean of many is a prediction. A state's shares are as the DFT code divides it among the atoms, and another division would give other shares.", "zero_of_the_shifts": "The blank only adds HfO₂ to HfO₂, which should shift nothing, yet its vacuum step lies 0.26 ± 0.05 V from that of the stack with no layer, for an unknown cause. So the zero of these shifts is unsure by about that much, and those from the blank were mostly more negative than the measured ones. This layer's mean shift is negative from the blank and positive from the stack with no layer, so the calculation doesn't show which way it moves a threshold.", "threshold_shift_of_all_cells_V": {"mean": -0.07, "standard_error": 0.066, "cells": 128, "mean_from_the_stack_with_no_layer": 0.194}, "r2SCAN": {"vacuum_step_hafnia_less_silica_eV": -1.18, "slab_gap_eV": 2.984, "highest_filled_state_shares": {"O": 0.95, "Si": 0.0, "Hf": 0.05, "Nb": 0.0, "Lu": 0.0}, "lowest_empty_state_shares": {"O": 0.34, "Si": 0.0, "Hf": 0.04, "Nb": 0.61, "Lu": 0.0}, "threshold_shift_V": -0.446, "largest_force_left_eV_per_angstrom": 0.105, "dopants": {"Lu": {"effective_coordination_number": 4.89, "oxygen_bond_angstrom": 2.182, "share_of_its_oxygens_on_Si": 0.55, "share_of_its_oxygens_on_Hf": 0.18}, "Nb": {"effective_coordination_number": 4.95, "oxygen_bond_angstrom": 1.936, "share_of_its_oxygens_on_Si": 0.37, "share_of_its_oxygens_on_Hf": 0.48}}, "Si_O_Si_bridges": 41, "oxygens_on_one_Si": 14, "O_O_bonds": 0}, "structure_from_the_learned_potentials": {"cell_angstrom": [10.5, 10.5, 30.0], "elements": "O Si O O O O O O O O O O O Si Si Si O O Si Si O O O O Si Si O Si Si O Si O Si O O O O Si O Si Si O O O Si O O O O O Si O O O O O O O Si O Si O Si O O Si Si Si Si O O O O Hf O O O Hf O O O Hf O O Hf O O Hf Hf O O Hf O O O O Hf O O O O Hf Hf O Hf O Hf Hf O Hf O O O Hf O O Hf O O Hf O O O Hf Hf O Hf O O O O Hf Hf O O Hf O O O O O Hf O O Nb O O O Nb O Lu O Nb Nb O O O O Lu O Nb O O O Nb O O O O O", "tags": "10011000111011110011001000001110011011000111110101101001111000011100110012112122211122112221111112212122222121121222112122112111221221122111222111111111111111111111111111", "positions_angstrom": [[7.156, 9.02, 11.947], [8.002, 7.991, 6.262], [7.133, 3.147, 7.633], [7.932, 6.562, 9.695], [0.988, 6.712, 10.706], [8.863, 3.274, 5.725], [6.727, 7.056, 5.875], [1.797, 2.548, 8.712], [9.693, 8.337, 12.221], [5.201, 6.186, 13.185], [3.0, 8.08, 9.953], [3.029, 1.208, 6.798], [1.879, 10.121, 12.637], [3.732, 2.609, 13.029], [9.758, 4.151, 11.713], [1.566, 6.775, 14.662], [7.755, 9.486, 5.6], [6.931, 1.698, 5.376], [4.761, 5.316, 11.904], [10.291, 8.797, 15.912], [6.109, 5.636, 8.008], [7.339, 0.576, 7.736], [10.385, 3.697, 10.296], [2.779, 5.827, 8.614], [5.842, 5.8, 6.421], [6.678, 1.872, 8.503], [9.803, 2.257, 8.181], [6.895, 0.259, 6.178], [4.38, 8.852, 9.678], [0.745, 6.832, 13.314], [10.454, 6.911, 11.952], [10.271, 7.116, 8.393], [10.006, 3.238, 6.862], [9.3, 7.576, 15.764], [6.315, 1.428, 11.89], [5.298, 10.439, 6.18], [5.848, 5.378, 10.68], [7.777, 1.783, 11.389], [10.113, 4.796, 7.308], [2.876, 5.554, 7.014], [8.895, 7.682, 9.051], [7.539, 2.052, 9.842], [8.575, 3.036, 12.095], [2.739, 3.202, 14.175], [8.681, 9.334, 11.476], [0.551, 1.725, 13.34], [8.03, 8.326, 7.846], [3.342, 5.759, 11.223], [1.516, 6.285, 6.429], [2.789, 1.969, 11.885], [1.431, 1.067, 12.101], [4.183, 9.732, 8.345], [8.778, 0.474, 11.814], [0.881, 2.665, 6.213], [4.234, 6.1, 6.29], [9.057, 9.021, 9.95], [10.033, 10.095, 15.051], [4.742, 9.81, 10.942], [2.5, 6.552, 10.086], [3.01, 3.944, 6.82], [10.464, 6.344, 6.969], [6.355, 4.455, 5.606], [4.367, 0.51, 7.383], [6.883, 3.168, 15.131], [0.623, 1.222, 10.629], [6.334, 6.327, 9.462], [2.219, 2.569, 7.132], [7.271, 3.165, 6.02], [0.377, 2.37, 9.473], [5.557, 7.751, 9.502], [9.401, 7.14, 5.963], [5.075, 1.674, 8.286], [6.711, 0.451, 18.699], [9.191, 9.804, 24.196], [9.291, 0.079, 19.638], [3.793, 7.233, 21.021], [5.691, 8.341, 22.803], [9.148, 5.845, 20.48], [2.191, 0.564, 22.616], [2.192, 3.089, 22.804], [7.442, 0.598, 24.572], [8.008, 6.867, 17.078], [1.907, 7.212, 18.736], [1.275, 4.461, 19.391], [7.44, 7.222, 23.092], [3.94, 5.848, 24.564], [9.208, 7.135, 18.892], [2.372, 6.018, 20.213], [2.192, 9.806, 24.197], [3.942, 8.656, 24.624], [9.189, 0.558, 22.613], [5.694, 0.448, 20.44], [7.259, 1.704, 20.988], [5.244, 0.261, 16.518], [3.242, 2.94, 18.342], [7.438, 6.767, 20.967], [4.683, 4.262, 17.676], [3.942, 0.598, 24.568], [2.192, 8.339, 22.805], [4.799, 9.15, 13.735], [5.692, 5.815, 22.611], [0.395, 8.324, 19.211], [3.941, 1.973, 23.097], [9.191, 3.084, 22.808], [5.691, 4.558, 24.193], [7.438, 3.408, 24.623], [3.94, 7.224, 23.094], [9.139, 1.962, 20.355], [7.44, 8.656, 24.619], [5.598, 9.13, 17.844], [4.02, 1.495, 20.952], [0.442, 3.405, 24.623], [8.907, 3.979, 20.154], [5.692, 9.807, 24.196], [9.193, 8.335, 22.805], [0.438, 5.846, 24.573], [8.525, 0.075, 17.832], [7.513, 8.97, 17.238], [9.195, 5.808, 22.612], [2.2, 0.683, 20.458], [2.186, 5.812, 22.614], [3.942, 3.408, 24.622], [0.434, 6.861, 20.886], [8.191, 3.373, 16.772], [0.441, 7.219, 23.098], [7.917, 1.277, 16.315], [5.588, 6.861, 20.189], [9.591, 2.337, 18.221], [0.442, 8.655, 24.624], [7.441, 5.849, 24.564], [3.059, 7.214, 14.302], [2.191, 4.556, 24.196], [7.44, 1.971, 23.098], [1.66, 1.128, 18.512], [8.917, 5.122, 17.055], [0.442, 1.97, 23.097], [5.691, 3.09, 22.802], [6.551, 3.777, 17.865], [4.237, 5.343, 19.399], [0.613, 1.944, 20.887], [5.694, 0.564, 22.615], [9.191, 4.556, 24.196], [0.439, 0.596, 24.568], [5.644, 8.926, 19.993], [3.539, 1.196, 17.29], [2.561, 0.404, 15.997], [9.337, 5.719, 11.752], [4.55, 2.578, 16.318], [5.744, 10.145, 12.533], [1.3, 3.13, 16.561], [9.116, 1.175, 14.205], [9.662, 3.035, 15.159], [0.918, 3.571, 14.558], [4.956, 6.808, 15.062], [1.252, 5.338, 15.286], [6.723, 6.612, 15.532], [4.603, 1.401, 13.768], [1.263, 8.155, 15.553], [2.794, 9.483, 14.405], [6.994, 0.376, 14.081], [1.067, 2.944, 18.31], [10.312, 9.332, 17.48], [6.157, 7.022, 18.281], [4.049, 0.041, 18.792], [6.017, 1.546, 15.259], [4.31, 5.413, 16.101], [0.402, 4.195, 12.862], [4.585, 8.231, 16.319], [4.644, 3.768, 12.397], [1.436, 9.453, 20.406]]}, "structure_after_r2SCAN": {"cell_angstrom": [10.5, 10.5, 30.0], "elements": "O Si O O O O O O O O O O O Si Si Si O O Si Si O O O O Si Si O Si Si O Si O Si O O O O Si O Si Si O O O Si O O O O O Si O O O O O O O Si O Si O Si O O Si Si Si Si O O O O Hf O O O Hf O O O Hf O O Hf O O Hf Hf O O Hf O O O O Hf O O O O Hf Hf O Hf O Hf Hf O Hf O O O Hf O O Hf O O Hf O O O Hf Hf O Hf O O O O Hf Hf O O Hf O O O O O Hf O O Nb O O O Nb O Lu O Nb Nb O O O O Lu O Nb O O O Nb O O O O O", "tags": "10011000111011110011001000001110011011000111110101101001111000011100110012112122211122112221111112212122222121121222112122112111221221122111222111111111111111111111111111", "positions_angstrom": [[7.13, 8.895, 11.836], [8.002, 7.991, 6.262], [7.133, 3.147, 7.633], [7.915, 6.583, 9.717], [0.974, 6.634, 10.697], [8.863, 3.274, 5.725], [6.727, 7.056, 5.875], [1.797, 2.548, 8.712], [9.658, 8.192, 12.246], [5.271, 5.931, 13.166], [2.959, 8.06, 9.947], [3.029, 1.208, 6.798], [1.766, 9.849, 12.497], [3.716, 2.394, 12.996], [9.746, 4.019, 11.747], [1.597, 6.404, 14.632], [7.755, 9.486, 5.6], [6.931, 1.698, 5.376], [4.747, 5.155, 11.856], [10.297, 8.286, 15.944], [6.109, 5.636, 8.008], [7.339, 0.576, 7.736], [10.413, 3.609, 10.337], [2.779, 5.827, 8.614], [5.842, 5.8, 6.421], [6.678, 1.872, 8.503], [9.803, 2.257, 8.181], [6.895, 0.259, 6.178], [4.346, 8.815, 9.651], [0.796, 6.642, 13.283], [10.448, 6.779, 11.955], [10.271, 7.116, 8.393], [10.006, 3.238, 6.862], [9.382, 7.011, 15.74], [6.342, 1.319, 11.915], [5.298, 10.439, 6.18], [5.836, 5.274, 10.636], [7.788, 1.671, 11.392], [10.113, 4.796, 7.308], [2.876, 5.554, 7.014], [8.895, 7.682, 9.051], [7.531, 1.989, 9.852], [8.552, 2.932, 12.086], [2.709, 2.929, 14.158], [8.671, 9.211, 11.476], [0.534, 1.432, 13.342], [8.03, 8.326, 7.846], [3.353, 5.727, 11.219], [1.516, 6.285, 6.429], [2.774, 1.71, 11.874], [1.394, 0.843, 12.04], [4.183, 9.732, 8.345], [8.783, 0.347, 11.838], [0.881, 2.665, 6.213], [4.234, 6.1, 6.29], [9.131, 8.991, 9.96], [9.857, 9.674, 15.286], [4.713, 9.791, 10.888], [2.493, 6.518, 10.09], [3.01, 3.944, 6.82], [10.464, 6.344, 6.969], [6.355, 4.455, 5.606], [4.367, 0.51, 7.383], [6.863, 2.79, 15.235], [0.6, 1.117, 10.582], [6.322, 6.294, 9.474], [2.219, 2.569, 7.132], [7.271, 3.165, 6.02], [0.381, 2.313, 9.466], [5.507, 7.696, 9.506], [9.401, 7.14, 5.963], [5.075, 1.674, 8.286], [6.792, -0.175, 18.684], [9.205, 9.071, 24.194], [9.333, -0.557, 19.582], [3.81, 6.585, 21.019], [5.704, 7.608, 22.801], [9.147, 5.182, 20.474], [2.205, -0.17, 22.614], [2.206, 2.356, 22.803], [7.455, -0.135, 24.57], [8.057, 6.341, 17.066], [1.83, 6.597, 18.729], [1.279, 3.823, 19.45], [7.454, 6.489, 23.091], [3.953, 5.115, 24.562], [9.166, 6.552, 18.944], [2.37, 5.426, 20.193], [2.205, 9.073, 24.196], [3.956, 7.923, 24.622], [9.203, -0.175, 22.612], [5.727, -0.171, 20.434], [7.293, 1.031, 20.998], [5.283, -0.205, 16.504], [3.247, 2.35, 18.346], [7.422, 6.068, 20.956], [4.657, 3.702, 17.65], [3.955, -0.135, 24.566], [2.205, 7.606, 22.804], [4.72, 9.02, 13.614], [5.706, 5.082, 22.609], [0.343, 7.723, 19.272], [3.955, 1.24, 23.095], [9.205, 2.351, 22.806], [5.705, 3.824, 24.191], [7.452, 2.675, 24.621], [3.953, 6.491, 23.093], [9.164, 1.298, 20.35], [7.454, 7.923, 24.618], [5.692, 8.616, 17.818], [4.035, 0.832, 20.952], [0.456, 2.672, 24.621], [8.912, 3.317, 20.125], [5.706, 9.074, 24.194], [9.206, 7.602, 22.803], [0.452, 5.113, 24.571], [8.616, -0.462, 17.738], [7.584, 8.442, 17.14], [9.208, 5.075, 22.61], [2.217, 0.046, 20.442], [2.199, 5.079, 22.612], [3.955, 2.674, 24.621], [0.428, 6.209, 20.902], [8.187, 2.863, 16.875], [0.454, 6.486, 23.096], [7.852, 0.818, 16.325], [5.602, 6.288, 20.146], [9.611, 1.702, 18.207], [0.455, 7.922, 24.622], [7.454, 5.116, 24.562], [3.114, 6.784, 14.305], [2.204, 3.823, 24.194], [7.454, 1.238, 23.096], [1.698, 0.532, 18.473], [8.943, 4.588, 17.166], [0.455, 1.237, 23.095], [5.705, 2.357, 22.8], [6.512, 3.212, 17.94], [4.219, 4.804, 19.319], [0.624, 1.26, 20.897], [5.707, -0.169, 22.614], [9.205, 3.822, 24.195], [0.453, -0.137, 24.566], [5.653, 8.336, 19.992], [3.546, 0.618, 17.258], [2.582, -0.086, 15.901], [9.344, 5.587, 11.766], [4.482, 2.07, 16.284], [5.715, 10.024, 12.477], [1.291, 2.722, 16.577], [9.11, 0.767, 14.244], [9.644, 2.601, 15.214], [0.87, 3.217, 14.577], [5.008, 6.262, 15.097], [1.194, 4.998, 15.271], [6.77, 5.96, 15.557], [4.641, 1.212, 13.71], [1.292, 7.804, 15.498], [2.719, 9.083, 14.216], [6.996, 0.064, 14.036], [1.097, 2.364, 18.306], [10.356, 8.702, 17.53], [6.21, 6.513, 18.254], [4.105, -0.543, 18.737], [6.009, 1.163, 15.283], [4.283, 4.877, 16.093], [0.333, 3.963, 12.938], [4.736, 7.75, 16.235], [4.532, 3.599, 12.303], [1.505, 8.807, 20.4]]}, "run_times": ["melt and quench of 2 cells with the learned potential PET-MAD, 64 runs (170 atoms): 2,197 to 5,024 s each on 4 vCPUs (AMD EPYC, Intel Xeon).", "r²SCAN relaxation, 128 runs (170 atoms): 110 to 1,292 s each on 16 vCPUs (AMD EPYC, Intel Xeon).", "HSE06 single point, 4 runs (170 atoms): 473 to 808 s each on 16 vCPUs (AMD EPYC, Intel Xeon)."]}